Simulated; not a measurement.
{"formula": "Ag6Au5Ga", "space_group": "Immm", "property": "plasma frequency and Fermi velocity", "method": {"name": "r²SCAN", "program": "The DFT code and BoltzTraP2 26.3.1", "known_error": "In our tests on 28 metals, its plasma frequencies missed the measured ones by 13% in the median and were mostly too high, most of all in the magnets Fe and FeSn, at 1.7 and 2.6 times the measured."}, "notes": ["BoltzTraP2 interpolated the bands from 3332 irreducible k-points. The sums over the Fermi surface are at 300 K, without spin–orbit coupling. The plasma frequency is Drude's, unscreened. All electrons are taken to have one mean free path λ, which isn't calculated. Correlations that make electrons heavier are left out."], "values": {"plasma_frequency_eV": 7.44, "rms_fermi_velocity_1e5_m_per_s": 11.7, "resistivity_times_mean_free_path_1e-16_ohm_m2": 10.7, "lowest_plasma_frequency_eV": 6.81, "highest_plasma_frequency_eV": 7.76, "resistivity_times_mean_free_path_along_best_axis_1e-16_ohm_m2": 9.94, "resistivity_times_mean_free_path_along_worst_axis_1e-16_ohm_m2": 12.5}, "structure": {"cell": {"a": 4.012, "b": 8.493, "c": 12.157}, "sites": [["Ag", "4g", 0, 0.2453, 0], ["Ag", "8l", 0, 0.2514, 0.333], ["Au", "2b", 0, 0.5, 0.5], ["Au", "4i", 0, 0, 0.1703], ["Au", "4j", 0.5, 0, 0.3433], ["Ga", "2c", 0.5, 0.5, 0]], "relaxed_in": "r²SCAN", "starting_structure": "a calculated one from the Alexandria database"}, "ground_state": {"method": "r²SCAN", "program": "dft", "energy_above_hull_meV_per_atom": 25, "magnetic_order": "none"}, "notes_on_the_results": {"notes": ["The plasma frequency is 7.76 eV along c, 7.72 along a and 6.81 along b, with a root mean square of 7.44. On their own k-mesh, these sums have 0.27 states per eV and atom at the Fermi level.", "The resistivity times λ is 9.94 × 10⁻¹⁶ Ω m² along c, 9.95 along a and 12.5 along b, with a harmonic mean of 10.7."]}, "run_times": {"this_property": ["r²SCAN single point with band energies, 14 runs (12 atoms, 288 k-points): from 15 s (bands at 76 k-points) to 63 s (bands at 320 k-points) on 16 vCPUs, summing to 9.1 min.", "BoltzTraP2, band interpolation and Boltzmann transport, 4 runs (12 atoms): from 14 s (5 bands, 76 irreducible k-points) to 18 s (6 bands, 457 irreducible k-points) on 4 vCPUs (Intel Xeon), summing to 64 s.", "BoltzTraP2, band interpolation and Boltzmann transport (12 atoms, 6 bands, 3,332 irreducible k-points): 71 s on 32 vCPUs (AMD EPYC).", "Together these used 3.1 vCPU-hours."]}}